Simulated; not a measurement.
{"material": "amorphous Hf₀.₆Y₀.₄O₁.₈ on 4H-SiC", "family": "amorphous insulators on GaN and silicon carbide", "design": {"channel": "4H-SiC", "host": "Hf", "guest": "Y", "share": 0.4, "nitrogen": 0}, "what": "one periodic stack of amorphous Hf₀.₆Y₀.₄O₁.₈ and 4H-SiC(0001), with two interfaces", "formula": "Hf21Y14C120H24O75Si120", "method": "Quenched from the melt with the learned potential PET-MAD, and partly relaxed in r²SCAN with the channel's inner planes held. The barriers use this stack's line-up, HSE06 edges for the channel, and dielectric-dependent PBE0 edges for the vibrating glass. The channel is two mirrored halves, whose backs are capped with hydrogen and face each other across a gap.", "check_against_measurements": {"summary": "Barriers for holes were compared with 18 photoemission values from three groups, mostly of simple oxides on GaN. A change of insulator within one group's values was 0.63 eV off, against 1.03 eV for predicting no change, but among the metal oxides alone it was hardly better than predicting no change. Barriers for electrons failed the same check (1.6 eV off, no better than no change), and oxynitrides, the interface's own dipole and the other properties are unchecked.", "properties": {"barrier for holes": {"bar": "missed, with an error in a change of 0.63 eV, where 0.5 was allowed and predicting no change gives 1.03", "least_change_taken_as_resolved": "0.65 eV"}}, "failed": {"barrier for electrons": "an error in a change of 1.63 eV, against a bar of 0.50 and 1.60 for predicting no change"}}, "known_limit": "Against 12 measured cases on GaN and SiC, ten of this method's conduction edges were within about 0.8 eV, as often high as low. MgO's was about 3 eV too low, and that of an oxide of Al and Ti 1.5 eV too high. So a change in the barrier for electrons between insulators was no better than predicting none.", "caveats": ["By our own rule, a cell is partly crystallised if its cations' strongest Bragg peak is over half a perfect crystal's. Glassy ones have 0.15 to 0.4 of it, and some lie between.", "The hybrid's gaps of these glasses can miss those of real films by about 2 eV either way. Silica's is 9.9 eV against a measured 8.9 (Afanas'ev and Stesmans, 2000), and MgO's barriers on GaN are 2.3 eV for holes and 0.1 for electrons, against a measured 1.2 and 2.8 (Supardan and colleagues, 2019)."], "against_photoemission": "This very pair wasn't compared. In the check's HfO₂ on 4H-SiC, the insulator's conduction edge over the channel's valence edge is 0.23 eV above one group's measured value, and the barrier for holes is 0.57 eV above one group's measured value. This design may miss by another amount.", "quench_ps": 13.8, "partly_crystallised": false, "strongest_bragg_peak_of_the_cations": 0.254, "barriers_ev": {"electrons": 0.33, "holes": 2.756}, "r2scan_gap_at_one_k_point_ev": 2.589, "largest_force_left_ev_angstrom": 0.107, "structure_from_learned_potential": {"lattice_angstrom": [[9.228, 5.328, 0.0], [-9.228, 5.328, 0.0], [0.0, 0.0, 45.92]], "sites_fractional": [["Si", 0.0001, 0.5071, 0.5974], ["Si", 0.1631, 0.8338, 0.5983], ["Si", 0.0004, 0.0055, 0.5963], ["Si", 0.1589, 0.3375, 0.5979], ["Si", 0.3312, 0.6709, 0.5985], ["Si", 0.3267, 0.1685, 0.597], ["Si", 0.4936, 0.4938, 0.5975], ["Si", 0.6628, 0.8293, 0.5958], ["Si", 0.4974, 0.0057, 0.5976], ["Si", 0.6703, 0.3386, 0.5955], ["Si", 0.8296, 0.6693, 0.5971], ["Si", 0.8248, 0.1605, 0.5962], ["C", 0.1662, 0.6706, 0.5835], ["C", 0.3283, 0.0008, 0.5843], ["C", 0.1641, 0.1726, 0.5831], ["C", 0.3297, 0.5023, 0.5845], ["C", 0.4977, 0.837, 0.584], ["C", 0.497, 0.3309, 0.583], ["C", 0.6615, 0.6623, 0.583], ["C", 0.831, 0.9978, 0.5827], ["C", 0.6633, 0.1674, 0.5825], ["C", 0.8354, 0.507, 0.583], ["C", 0.9985, 0.8358, 0.5838], ["C", 0.9926, 0.3346, 0.5839], ["Si", 0.1667, 0.6675, 0.5423], ["Si", 0.3324, 0.9999, 0.5425], ["Si", 0.1664, 0.1681, 0.542], ["Si", 0.3327, 0.5005, 0.5427], ["Si", 0.4992, 0.8339, 0.5424], ["Si", 0.4992, 0.3327, 0.542], ["Si", 0.6657, 0.6654, 0.542], ["Si", 0.8331, 0.9996, 0.5418], ["Si", 0.6659, 0.1664, 0.5418], ["Si", 0.834, 0.5015, 0.542], ["Si", 0.9998, 0.8335, 0.5423], ["Si", 0.9987, 0.3337, 0.5424], ["C", 0.1667, 0.5, 0.5284], ["C", 0.3333, 0.8333, 0.5284], ["C", 0.1667, 1.0, 0.5284], ["C", 0.3333, 0.3333, 0.5284], ["C", 0.5, 0.6667, 0.5284], ["C", 0.5, 0.1667, 0.5284], ["C", 0.6667, 0.5, 0.5284], ["C", 0.8333, 0.8333, 0.5284], ["C", 0.6667, 1.0, 0.5284], ["C", 0.8333, 0.3333, 0.5284], ["C", 0.0, 0.6667, 0.5284], ["C", 0.0, 0.1667, 0.5284], ["Si", 0.1667, 0.5, 0.4871], ["Si", 0.3333, 0.8333, 0.4871], ["Si", 0.1667, 1.0, 0.4871], ["Si", 0.3333, 0.3333, 0.4871], ["Si", 0.5, 0.6667, 0.4871], ["Si", 0.5, 0.1667, 0.4871], ["Si", 0.6667, 0.5, 0.4871], ["Si", 0.8333, 0.8333, 0.4871], ["Si", 0.6667, 1.0, 0.4871], ["Si", 0.8333, 0.3333, 0.4871], ["Si", 0.0, 0.6667, 0.4871], ["Si", 0.0, 0.1667, 0.4871], ["C", 0.1667, 0.6667, 0.4734], ["C", 0.3333, 0.0, 0.4734], ["C", 0.1667, 0.1667, 0.4734], ["C", 0.3333, 0.5, 0.4734], ["C", 0.5, 0.8333, 0.4734], ["C", 0.5, 0.3333, 0.4734], ["C", 0.6667, 0.6667, 0.4734], ["C", 0.8333, 0.0, 0.4734], ["C", 0.6667, 0.1667, 0.4734], ["C", 0.8333, 0.5, 0.4734], ["C", 0.0, 0.8333, 0.4734], ["C", 0.0, 0.3333, 0.4734], ["Si", 0.1667, 0.6667, 0.4323], ["Si", 0.3333, 0.0, 0.4323], ["Si", 0.1667, 0.1667, 0.4323], ["Si", 0.3333, 0.5, 0.4323], ["Si", 0.5, 0.8333, 0.4323], ["Si", 0.5, 0.3333, 0.4323], ["Si", 0.6667, 0.6667, 0.4323], ["Si", 0.8333, 0.0, 0.4323], ["Si", 0.6667, 0.1667, 0.4323], ["Si", 0.8333, 0.5, 0.4323], ["Si", 0.0, 0.8333, 0.4323], ["Si", 0.0, 0.3333, 0.4323], ["C", 1.0, 0.5, 0.4187], ["C", 0.1667, 0.8333, 0.4187], ["C", 0.0, 0.0, 0.4187], ["C", 0.1667, 0.3333, 0.4187], ["C", 0.3333, 0.6667, 0.4187], ["C", 0.3333, 0.1667, 0.4187], ["C", 0.5, 0.5, 0.4187], ["C", 0.6667, 0.8333, 0.4187], ["C", 0.5, 1.0, 0.4187], ["C", 0.6667, 0.3333, 0.4187], ["C", 0.8333, 0.6667, 0.4187], ["C", 0.8333, 0.1667, 0.4187], ["Si", 1.0, 0.5, 0.3775], ["Si", 0.1667, 0.8333, 0.3775], ["Si", 0.0, 0.0, 0.3775], ["Si", 0.1667, 0.3333, 0.3775], ["Si", 0.3333, 0.6667, 0.3775], ["Si", 0.3333, 0.1667, 0.3775], ["Si", 0.5, 0.5, 0.3775], ["Si", 0.6667, 0.8333, 0.3775], ["Si", 0.5, 1.0, 0.3775], ["Si", 0.6667, 0.3333, 0.3775], ["Si", 0.8333, 0.6667, 0.3775], ["Si", 0.8333, 0.1667, 0.3775], ["C", 0.1667, 0.6667, 0.3637], ["C", 0.3333, 0.0, 0.3637], ["C", 0.1667, 0.1667, 0.3637], ["C", 0.3333, 0.5, 0.3637], ["C", 0.5, 0.8333, 0.3637], ["C", 0.5, 0.3333, 0.3637], ["C", 0.6667, 0.6667, 0.3637], ["C", 0.8333, 0.0, 0.3637], ["C", 0.6667, 0.1667, 0.3637], ["C", 0.8333, 0.5, 0.3637], ["C", 0.0, 0.8333, 0.3637], ["C", 0.0, 0.3333, 0.3637], ["H", 0.1667, 0.6667, 0.3404], ["H", 0.3333, 0.0, 0.3404], ["H", 0.1667, 0.1667, 0.3404], ["H", 0.3333, 0.5, 0.3404], ["H", 0.5, 0.8333, 0.3404], ["H", 0.5, 0.3333, 0.3404], ["H", 0.6667, 0.6667, 0.3404], ["H", 0.8333, 0.0, 0.3404], ["H", 0.6667, 0.1667, 0.3404], ["H", 0.8333, 0.5, 0.3404], ["H", 0.0, 0.8333, 0.3404], ["H", 0.0, 0.3333, 0.3404], ["Si", 0.9981, 0.4983, 0.0012], ["Si", 0.1633, 0.8331, 0.9992], ["Si", 0.9932, 0.9976, 0.9993], ["Si", 0.1627, 0.3321, 0.9996], ["Si", 0.3289, 0.6658, 0.0002], ["Si", 0.3279, 0.16, 0.0001], ["Si", 0.495, 0.5005, 0.9987], ["Si", 0.6616, 0.8305, 0.0005], ["Si", 0.4952, 0.0001, 0.9987], ["Si", 0.6636, 0.3357, 0.9984], ["Si", 0.8302, 0.6681, 0.0019], ["Si", 0.8306, 0.1672, 0.9998], ["C", 0.163, 0.6667, 0.0135], ["C", 0.3296, 0.9967, 0.0141], ["C", 0.162, 0.1645, 0.0129], ["C", 0.3292, 0.4986, 0.0136], ["C", 0.4969, 0.8339, 0.0133], ["C", 0.4958, 0.3325, 0.0124], ["C", 0.6618, 0.6645, 0.0141], ["C", 0.8283, 0.9989, 0.0135], ["C", 0.6631, 0.1679, 0.0123], ["C", 0.8308, 0.4999, 0.0137], ["C", 0.9982, 0.8341, 0.0138], ["C", 0.9978, 0.3323, 0.0142], ["Si", 0.1662, 0.667, 0.0547], ["Si", 0.3327, 0.9992, 0.0548], ["Si", 0.1658, 0.1662, 0.0544], ["Si", 0.3327, 0.4995, 0.0546], ["Si", 0.4996, 0.8338, 0.0545], ["Si", 0.4994, 0.3333, 0.0541], ["Si", 0.6654, 0.666, 0.055], ["Si", 0.8325, 0.9999, 0.0546], ["Si", 0.6657, 0.1669, 0.0541], ["Si", 0.8327, 0.4996, 0.0549], ["Si", 0.0003, 0.834, 0.0548], ["Si", 0.9999, 0.3331, 0.055], ["C", 0.1667, 0.5, 0.0684], ["C", 0.3333, 0.8333, 0.0684], ["C", 0.1667, 1.0, 0.0684], ["C", 0.3333, 0.3333, 0.0684], ["C", 0.5, 0.6667, 0.0684], ["C", 0.5, 0.1667, 0.0684], ["C", 0.6667, 0.5, 0.0684], ["C", 0.8333, 0.8333, 0.0684], ["C", 0.6667, 1.0, 0.0684], ["C", 0.8333, 0.3333, 0.0684], ["C", 0.0, 0.6667, 0.0684], ["C", 0.0, 0.1667, 0.0684], ["Si", 0.1667, 0.5, 0.1097], ["Si", 0.3333, 0.8333, 0.1097], ["Si", 0.1667, 1.0, 0.1097], ["Si", 0.3333, 0.3333, 0.1097], ["Si", 0.5, 0.6667, 0.1097], ["Si", 0.5, 0.1667, 0.1097], ["Si", 0.6667, 0.5, 0.1097], ["Si", 0.8333, 0.8333, 0.1097], ["Si", 0.6667, 1.0, 0.1097], ["Si", 0.8333, 0.3333, 0.1097], ["Si", 0.0, 0.6667, 0.1097], ["Si", 0.0, 0.1667, 0.1097], ["C", 0.1667, 0.6667, 0.1234], ["C", 0.3333, 0.0, 0.1234], ["C", 0.1667, 0.1667, 0.1234], ["C", 0.3333, 0.5, 0.1234], ["C", 0.5, 0.8333, 0.1234], ["C", 0.5, 0.3333, 0.1234], ["C", 0.6667, 0.6667, 0.1234], ["C", 0.8333, 0.0, 0.1234], ["C", 0.6667, 0.1667, 0.1234], ["C", 0.8333, 0.5, 0.1234], ["C", 0.0, 0.8333, 0.1234], ["C", 0.0, 0.3333, 0.1234], ["Si", 0.1667, 0.6667, 0.1645], ["Si", 0.3333, 0.0, 0.1645], ["Si", 0.1667, 0.1667, 0.1645], ["Si", 0.3333, 0.5, 0.1645], ["Si", 0.5, 0.8333, 0.1645], ["Si", 0.5, 0.3333, 0.1645], ["Si", 0.6667, 0.6667, 0.1645], ["Si", 0.8333, 0.0, 0.1645], ["Si", 0.6667, 0.1667, 0.1645], ["Si", 0.8333, 0.5, 0.1645], ["Si", 0.0, 0.8333, 0.1645], ["Si", 0.0, 0.3333, 0.1645], ["C", 1.0, 0.5, 0.1781], ["C", 0.1667, 0.8333, 0.1781], ["C", 0.0, 0.0, 0.1781], ["C", 0.1667, 0.3333, 0.1781], ["C", 0.3333, 0.6667, 0.1781], ["C", 0.3333, 0.1667, 0.1781], ["C", 0.5, 0.5, 0.1781], ["C", 0.6667, 0.8333, 0.1781], ["C", 0.5, 1.0, 0.1781], ["C", 0.6667, 0.3333, 0.1781], ["C", 0.8333, 0.6667, 0.1781], ["C", 0.8333, 0.1667, 0.1781], ["Si", 1.0, 0.5, 0.2193], ["Si", 0.1667, 0.8333, 0.2193], ["Si", 0.0, 0.0, 0.2193], ["Si", 0.1667, 0.3333, 0.2193], ["Si", 0.3333, 0.6667, 0.2193], ["Si", 0.3333, 0.1667, 0.2193], ["Si", 0.5, 0.5, 0.2193], ["Si", 0.6667, 0.8333, 0.2193], ["Si", 0.5, 1.0, 0.2193], ["Si", 0.6667, 0.3333, 0.2193], ["Si", 0.8333, 0.6667, 0.2193], ["Si", 0.8333, 0.1667, 0.2193], ["C", 0.1667, 0.6667, 0.2331], ["C", 0.3333, 0.0, 0.2331], ["C", 0.1667, 0.1667, 0.2331], ["C", 0.3333, 0.5, 0.2331], ["C", 0.5, 0.8333, 0.2331], ["C", 0.5, 0.3333, 0.2331], ["C", 0.6667, 0.6667, 0.2331], ["C", 0.8333, 0.0, 0.2331], ["C", 0.6667, 0.1667, 0.2331], ["C", 0.8333, 0.5, 0.2331], ["C", 0.0, 0.8333, 0.2331], ["C", 0.0, 0.3333, 0.2331], ["H", 0.1667, 0.6667, 0.2564], ["H", 0.3333, 0.0, 0.2564], ["H", 0.1667, 0.1667, 0.2564], ["H", 0.3333, 0.5, 0.2564], ["H", 0.5, 0.8333, 0.2564], ["H", 0.5, 0.3333, 0.2564], ["H", 0.6667, 0.6667, 0.2564], ["H", 0.8333, 0.0, 0.2564], ["H", 0.6667, 0.1667, 0.2564], ["H", 0.8333, 0.5, 0.2564], ["H", 0.0, 0.8333, 0.2564], ["H", 0.0, 0.3333, 0.2564], ["O", 0.7531, 0.9243, 0.751], ["Y", 0.1629, 0.7797, 0.7903], ["O", 0.5, 0.0214, 0.6338], ["Y", 0.1908, 0.2256, 0.6658], ["O", 0.3557, 0.7642, 0.7631], ["Hf", 0.9848, 0.8498, 0.658], ["O", 0.3999, 0.5242, 0.9097], ["O", 0.6748, 0.5371, 0.7046], ["O", 0.9758, 0.9475, 0.9044], ["O", 0.1042, 0.7663, 0.8417], ["O", 0.5536, 0.2917, 0.7461], ["O", 0.2919, 0.1611, 0.8169], ["Y", 0.1723, 0.2807, 0.8039], ["O", 0.0529, 0.6527, 0.7495], ["O", 0.3172, 0.1684, 0.6332], ["O", 0.7517, 0.5564, 0.7618], ["Y", 0.4954, 0.7997, 0.7255], ["Y", 0.621, 0.6333, 0.6637], ["O", 0.0337, 0.9755, 0.8523], ["O", 0.0172, 0.0138, 0.6322], ["O", 0.3313, 0.6675, 0.9651], ["O", 0.2388, 0.5915, 0.8731], ["O", 0.9711, 0.9813, 0.964], ["O", 0.2722, 0.9833, 0.7652], ["O", 0.8191, 0.8565, 0.6798], ["O", 0.4529, 0.9963, 0.862], ["O", 0.7932, 0.6976, 0.8516], ["O", 0.6502, 0.1412, 0.7657], ["Hf", 0.8323, 0.8295, 0.9366], ["O", 0.5965, 0.3402, 0.8058], ["O", 0.4873, 0.4744, 0.6327], ["O", 0.0218, 0.7191, 0.6875], ["O", 0.3347, 0.306, 0.7651], ["O", 0.35, 0.1336, 0.9106], ["Hf", 0.1834, 0.6714, 0.6646], ["O", 0.8309, 0.6847, 0.6336], ["O", 0.4386, 0.3619, 0.8669], ["O", 0.1568, 0.329, 0.9634], ["Y", 0.5131, 0.2183, 0.6571], ["O", 0.6695, 0.014, 0.7094], ["Hf", 0.3957, 0.6485, 0.7923], ["Y", 0.6349, 0.986, 0.8901], ["O", 0.5213, 0.7346, 0.6844], ["O", 0.6388, 0.734, 0.8054], ["O", 0.2137, 0.4766, 0.7781], ["O", 0.0137, 0.5223, 0.6335], ["Y", 0.2202, 0.9206, 0.7176], ["O", 0.4827, 0.0009, 0.9632], ["Hf", 0.8444, 0.8813, 0.8276], ["Y", 0.9262, 0.3234, 0.6601], ["Hf", 0.8331, 0.1226, 0.7725], ["O", 0.9105, 0.8126, 0.7328], ["O", 0.6776, 0.3606, 0.9626], ["Y", 0.0678, 0.4463, 0.7403], ["O", 0.9308, 0.081, 0.8037], ["O", 0.656, 0.8143, 0.6309], ["O", 0.9097, 0.414, 0.9133], ["Hf", 0.9863, 0.7921, 0.8772], ["O", 0.8594, 0.6689, 0.9119], ["O", 0.6667, 0.8153, 0.9108], ["O", 0.3218, 0.144, 0.9648], ["O", 0.5244, 0.6246, 0.7516], ["Hf", 0.9835, 0.1104, 0.8789], ["O", 0.843, 0.1794, 0.9645], ["O", 0.1384, 0.3357, 0.6334], ["O", 0.4364, 0.1035, 0.702], ["O", 0.3107, 0.8034, 0.6967], ["Hf", 0.8809, 0.6118, 0.7214], ["O", 0.0969, 0.4955, 0.6912], ["Hf", 0.4751, 0.6998, 0.9345], ["O", 0.3223, 0.6811, 0.6341], ["O", 0.8076, 0.1359, 0.6315], ["Hf", 0.4023, 0.1819, 0.7813], ["Hf", 0.6337, 0.1797, 0.7185], ["O", 0.9934, 0.4899, 0.9651], ["Y", 0.3387, 0.1222, 0.8636], ["O", 0.7869, 0.9921, 0.8568], ["Hf", 0.908, 0.0055, 0.7117], ["Hf", 0.2851, 0.4378, 0.8716], ["Y", 0.5854, 0.5088, 0.8341], ["Hf", 0.7601, 0.7483, 0.7667], ["O", 0.8289, 0.3906, 0.7307], ["O", 0.1148, 0.271, 0.8502], ["O", 0.6578, 0.8139, 0.9646], ["Y", 0.3322, 0.3124, 0.9353], ["O", 0.3717, 0.3633, 0.6966], ["O", 0.373, 0.4978, 0.8268], ["O", 0.9739, 0.1704, 0.6846], ["O", 0.4862, 0.5062, 0.963], ["O", 0.7117, 0.2461, 0.6798], ["O", 0.9822, 0.195, 0.7425], ["Hf", 0.4895, 0.4345, 0.7311], ["Hf", 0.9839, 0.3023, 0.9348], ["O", 0.6889, 0.3499, 0.6304], ["O", 0.1491, 0.8246, 0.6352], ["Hf", 0.3215, 0.9611, 0.9348], ["O", 0.9235, 0.814, 0.7945], ["O", 0.4238, 0.8446, 0.9135], ["Y", 0.6324, 0.9553, 0.6605], ["O", 0.91, 0.3406, 0.7841], ["O", 0.1844, 0.8501, 0.895], ["O", 0.1011, 0.0117, 0.6929], ["O", 0.1393, 0.2834, 0.9056], ["Hf", 0.2796, 0.784, 0.8621], ["O", 0.1663, 0.8386, 0.9633], ["Hf", 0.7428, 0.3674, 0.7741], ["O", 0.8311, 0.6734, 0.9658], ["O", 0.3236, 0.748, 0.8192], ["O", 0.8517, 0.138, 0.9067], ["Hf", 0.8458, 0.511, 0.9404]]}, "structure_after_r2scan": {"lattice_angstrom": [[9.228, 5.328, 0.0], [-9.228, 5.328, 0.0], [0.0, 0.0, 45.92]], "sites_fractional": [["Si", 0.0036, 0.5048, 0.5978], ["Si", 0.168, 0.8325, 0.5977], ["Si", 0.0047, 0.0042, 0.5962], ["Si", 0.1633, 0.3354, 0.5973], ["Si", 0.3352, 0.669, 0.5978], ["Si", 0.333, 0.1682, 0.5968], ["Si", 0.4958, 0.4946, 0.5973], ["Si", 0.6672, 0.8276, 0.5957], ["Si", 0.5019, 0.0022, 0.5973], ["Si", 0.67, 0.3377, 0.5961], ["Si", 0.8342, 0.6684, 0.597], ["Si", 0.8287, 0.16, 0.5965], ["C", 0.169, 0.6686, 0.5834], ["C", 0.3332, 0.9999, 0.5843], ["C", 0.1685, 0.171, 0.5831], ["C", 0.3319, 0.501, 0.5839], ["C", 0.5019, 0.835, 0.5837], ["C", 0.4996, 0.3318, 0.5828], ["C", 0.6653, 0.6614, 0.5829], ["C", 0.8345, 0.9973, 0.583], ["C", 0.6665, 0.1673, 0.583], ["C", 0.8376, 0.5044, 0.5836], ["C", 0.0022, 0.8347, 0.5837], ["C", 0.996, 0.3329, 0.584], ["Si", 0.1669, 0.6669, 0.5422], ["Si", 0.3333, 0.9998, 0.5424], ["Si", 0.1672, 0.1679, 0.542], ["Si", 0.3329, 0.5002, 0.5425], ["Si", 0.5, 0.8336, 0.5423], ["Si", 0.4996, 0.3329, 0.542], ["Si", 0.6663, 0.6651, 0.542], ["Si", 0.8337, 0.9995, 0.5419], ["Si", 0.6664, 0.1665, 0.542], ["Si", 0.8343, 0.501, 0.5422], ["Si", 0.0003, 0.8333, 0.5422], ["Si", 0.999, 0.3334, 0.5424], ["C", 0.1667, 0.5, 0.5284], ["C", 0.3333, 0.8333, 0.5284], ["C", 0.1667, 1.0, 0.5284], ["C", 0.3333, 0.3333, 0.5284], ["C", 0.5, 0.6667, 0.5284], ["C", 0.5, 0.1667, 0.5284], ["C", 0.6667, 0.5, 0.5284], ["C", 0.8333, 0.8333, 0.5284], ["C", 0.6667, 1.0, 0.5284], ["C", 0.8333, 0.3333, 0.5284], ["C", 0.0, 0.6667, 0.5284], ["C", 0.0, 0.1667, 0.5284], ["Si", 0.1667, 0.5, 0.4871], ["Si", 0.3333, 0.8333, 0.4871], ["Si", 0.1667, 1.0, 0.4871], ["Si", 0.3333, 0.3333, 0.4871], ["Si", 0.5, 0.6667, 0.4871], ["Si", 0.5, 0.1667, 0.4871], ["Si", 0.6667, 0.5, 0.4871], ["Si", 0.8333, 0.8333, 0.4871], ["Si", 0.6667, 1.0, 0.4871], ["Si", 0.8333, 0.3333, 0.4871], ["Si", 0.0, 0.6667, 0.4871], ["Si", 0.0, 0.1667, 0.4871], ["C", 0.1667, 0.6667, 0.4734], ["C", 0.3333, 0.0, 0.4734], ["C", 0.1667, 0.1667, 0.4734], ["C", 0.3333, 0.5, 0.4734], ["C", 0.5, 0.8333, 0.4734], ["C", 0.5, 0.3333, 0.4734], ["C", 0.6667, 0.6667, 0.4734], ["C", 0.8333, 0.0, 0.4734], ["C", 0.6667, 0.1667, 0.4734], ["C", 0.8333, 0.5, 0.4734], ["C", 0.0, 0.8333, 0.4734], ["C", 0.0, 0.3333, 0.4734], ["Si", 0.1667, 0.6667, 0.4323], ["Si", 0.3333, 0.0, 0.4323], ["Si", 0.1667, 0.1667, 0.4323], ["Si", 0.3333, 0.5, 0.4323], ["Si", 0.5, 0.8333, 0.4323], ["Si", 0.5, 0.3333, 0.4323], ["Si", 0.6667, 0.6667, 0.4323], ["Si", 0.8333, 0.0, 0.4323], ["Si", 0.6667, 0.1667, 0.4323], ["Si", 0.8333, 0.5, 0.4323], ["Si", 0.0, 0.8333, 0.4323], ["Si", 0.0, 0.3333, 0.4323], ["C", 1.0, 0.5, 0.4187], ["C", 0.1667, 0.8333, 0.4187], ["C", 0.0, 0.0, 0.4187], ["C", 0.1667, 0.3333, 0.4187], ["C", 0.3333, 0.6667, 0.4187], ["C", 0.3333, 0.1667, 0.4187], ["C", 0.5, 0.5, 0.4187], ["C", 0.6667, 0.8333, 0.4187], ["C", 0.5, 1.0, 0.4187], ["C", 0.6667, 0.3333, 0.4187], ["C", 0.8333, 0.6667, 0.4187], ["C", 0.8333, 0.1667, 0.4187], ["Si", 1.0, 0.5, 0.3775], ["Si", 0.1667, 0.8333, 0.3775], ["Si", 0.0, 0.0, 0.3775], ["Si", 0.1667, 0.3333, 0.3775], ["Si", 0.3333, 0.6667, 0.3775], ["Si", 0.3333, 0.1667, 0.3775], ["Si", 0.5, 0.5, 0.3775], ["Si", 0.6667, 0.8333, 0.3775], ["Si", 0.5, 1.0, 0.3775], ["Si", 0.6667, 0.3333, 0.3775], ["Si", 0.8333, 0.6667, 0.3775], ["Si", 0.8333, 0.1667, 0.3775], ["C", 0.1667, 0.6667, 0.3637], ["C", 0.3333, 0.0, 0.3637], ["C", 0.1667, 0.1667, 0.3637], ["C", 0.3333, 0.5, 0.3637], ["C", 0.5, 0.8333, 0.3637], ["C", 0.5, 0.3333, 0.3637], ["C", 0.6667, 0.6667, 0.3637], ["C", 0.8333, 0.0, 0.3637], ["C", 0.6667, 0.1667, 0.3637], ["C", 0.8333, 0.5, 0.3637], ["C", 0.0, 0.8333, 0.3637], ["C", 0.0, 0.3333, 0.3637], ["H", 0.1667, 0.6667, 0.3404], ["H", 0.3333, 0.0, 0.3404], ["H", 0.1667, 0.1667, 0.3404], ["H", 0.3333, 0.5, 0.3404], ["H", 0.5, 0.8333, 0.3404], ["H", 0.5, 0.3333, 0.3404], ["H", 0.6667, 0.6667, 0.3404], ["H", 0.8333, 0.0, 0.3404], ["H", 0.6667, 0.1667, 0.3404], ["H", 0.8333, 0.5, 0.3404], ["H", 0.0, 0.8333, 0.3404], ["H", 0.0, 0.3333, 0.3404], ["Si", 0.0015, 0.4984, 0.001], ["Si", 0.1636, 0.8324, 0.9998], ["Si", 0.9968, 0.9984, 0.9998], ["Si", 0.1655, 0.3326, 0.0001], ["Si", 0.3345, 0.667, 0.9987], ["Si", 0.3303, 0.1603, 0.001], ["Si", 0.4985, 0.5012, 0.9993], ["Si", 0.6673, 0.8314, 0.0001], ["Si", 0.4972, 0.9986, 0.9981], ["Si", 0.6659, 0.3349, 0.9984], ["Si", 0.8327, 0.6665, 0.002], ["Si", 0.8332, 0.1668, 0.9997], ["C", 0.1673, 0.6668, 0.0128], ["C", 0.3321, 0.9964, 0.014], ["C", 0.1651, 0.1652, 0.0133], ["C", 0.3319, 0.4997, 0.0133], ["C", 0.5008, 0.8342, 0.0126], ["C", 0.4983, 0.3325, 0.0124], ["C", 0.6652, 0.6647, 0.0141], ["C", 0.8316, 0.9998, 0.0135], ["C", 0.6646, 0.1666, 0.0119], ["C", 0.8335, 0.499, 0.0136], ["C", 0.9992, 0.8334, 0.0141], ["C", 0.9999, 0.3322, 0.0141], ["Si", 0.1671, 0.6668, 0.0545], ["Si", 0.3332, 0.999, 0.0548], ["Si", 0.1661, 0.1663, 0.0546], ["Si", 0.333, 0.5, 0.0545], ["Si", 0.5002, 0.8338, 0.0542], ["Si", 0.4999, 0.3333, 0.0543], ["Si", 0.666, 0.6661, 0.055], ["Si", 0.8328, 0.9999, 0.0546], ["Si", 0.6658, 0.1664, 0.054], ["Si", 0.8332, 0.4994, 0.0549], ["Si", 0.0002, 0.8336, 0.055], ["Si", 0.0002, 0.3331, 0.0549], ["C", 0.1667, 0.5, 0.0684], ["C", 0.3333, 0.8333, 0.0684], ["C", 0.1667, 1.0, 0.0684], ["C", 0.3333, 0.3333, 0.0684], ["C", 0.5, 0.6667, 0.0684], ["C", 0.5, 0.1667, 0.0684], ["C", 0.6667, 0.5, 0.0684], ["C", 0.8333, 0.8333, 0.0684], ["C", 0.6667, 1.0, 0.0684], ["C", 0.8333, 0.3333, 0.0684], ["C", 0.0, 0.6667, 0.0684], ["C", 0.0, 0.1667, 0.0684], ["Si", 0.1667, 0.5, 0.1097], ["Si", 0.3333, 0.8333, 0.1097], ["Si", 0.1667, 1.0, 0.1097], ["Si", 0.3333, 0.3333, 0.1097], ["Si", 0.5, 0.6667, 0.1097], ["Si", 0.5, 0.1667, 0.1097], ["Si", 0.6667, 0.5, 0.1097], ["Si", 0.8333, 0.8333, 0.1097], ["Si", 0.6667, 1.0, 0.1097], ["Si", 0.8333, 0.3333, 0.1097], ["Si", 0.0, 0.6667, 0.1097], ["Si", 0.0, 0.1667, 0.1097], ["C", 0.1667, 0.6667, 0.1234], ["C", 0.3333, 0.0, 0.1234], ["C", 0.1667, 0.1667, 0.1234], ["C", 0.3333, 0.5, 0.1234], ["C", 0.5, 0.8333, 0.1234], ["C", 0.5, 0.3333, 0.1234], ["C", 0.6667, 0.6667, 0.1234], ["C", 0.8333, 0.0, 0.1234], ["C", 0.6667, 0.1667, 0.1234], ["C", 0.8333, 0.5, 0.1234], ["C", 0.0, 0.8333, 0.1234], ["C", 0.0, 0.3333, 0.1234], ["Si", 0.1667, 0.6667, 0.1645], ["Si", 0.3333, 0.0, 0.1645], ["Si", 0.1667, 0.1667, 0.1645], ["Si", 0.3333, 0.5, 0.1645], ["Si", 0.5, 0.8333, 0.1645], ["Si", 0.5, 0.3333, 0.1645], ["Si", 0.6667, 0.6667, 0.1645], ["Si", 0.8333, 0.0, 0.1645], ["Si", 0.6667, 0.1667, 0.1645], ["Si", 0.8333, 0.5, 0.1645], ["Si", 0.0, 0.8333, 0.1645], ["Si", 0.0, 0.3333, 0.1645], ["C", 1.0, 0.5, 0.1781], ["C", 0.1667, 0.8333, 0.1781], ["C", 0.0, 0.0, 0.1781], ["C", 0.1667, 0.3333, 0.1781], ["C", 0.3333, 0.6667, 0.1781], ["C", 0.3333, 0.1667, 0.1781], ["C", 0.5, 0.5, 0.1781], ["C", 0.6667, 0.8333, 0.1781], ["C", 0.5, 1.0, 0.1781], ["C", 0.6667, 0.3333, 0.1781], ["C", 0.8333, 0.6667, 0.1781], ["C", 0.8333, 0.1667, 0.1781], ["Si", 1.0, 0.5, 0.2193], ["Si", 0.1667, 0.8333, 0.2193], ["Si", 0.0, 0.0, 0.2193], ["Si", 0.1667, 0.3333, 0.2193], ["Si", 0.3333, 0.6667, 0.2193], ["Si", 0.3333, 0.1667, 0.2193], ["Si", 0.5, 0.5, 0.2193], ["Si", 0.6667, 0.8333, 0.2193], ["Si", 0.5, 1.0, 0.2193], ["Si", 0.6667, 0.3333, 0.2193], ["Si", 0.8333, 0.6667, 0.2193], ["Si", 0.8333, 0.1667, 0.2193], ["C", 0.1667, 0.6667, 0.2331], ["C", 0.3333, 0.0, 0.2331], ["C", 0.1667, 0.1667, 0.2331], ["C", 0.3333, 0.5, 0.2331], ["C", 0.5, 0.8333, 0.2331], ["C", 0.5, 0.3333, 0.2331], ["C", 0.6667, 0.6667, 0.2331], ["C", 0.8333, 0.0, 0.2331], ["C", 0.6667, 0.1667, 0.2331], ["C", 0.8333, 0.5, 0.2331], ["C", 0.0, 0.8333, 0.2331], ["C", 0.0, 0.3333, 0.2331], ["H", 0.1667, 0.6667, 0.2564], ["H", 0.3333, 0.0, 0.2564], ["H", 0.1667, 0.1667, 0.2564], ["H", 0.3333, 0.5, 0.2564], ["H", 0.5, 0.8333, 0.2564], ["H", 0.5, 0.3333, 0.2564], ["H", 0.6667, 0.6667, 0.2564], ["H", 0.8333, 0.0, 0.2564], ["H", 0.6667, 0.1667, 0.2564], ["H", 0.8333, 0.5, 0.2564], ["H", 0.0, 0.8333, 0.2564], ["H", 0.0, 0.3333, 0.2564], ["O", 0.7895, 0.9287, 0.7507], ["Y", 0.2137, 0.7819, 0.7914], ["O", 0.5075, 0.0108, 0.6339], ["Y", 0.2157, 0.235, 0.6651], ["O", 0.3944, 0.768, 0.7653], ["Hf", 0.0014, 0.8508, 0.6575], ["O", 0.4271, 0.5166, 0.9087], ["O", 0.7074, 0.5423, 0.7056], ["O", 0.009, 0.9456, 0.9058], ["O", 0.1454, 0.7697, 0.8444], ["O", 0.592, 0.3002, 0.7461], ["O", 0.3273, 0.1604, 0.8159], ["Y", 0.2092, 0.2815, 0.8033], ["O", 0.0958, 0.6628, 0.7483], ["O", 0.3308, 0.1686, 0.6331], ["O", 0.797, 0.5631, 0.7629], ["Y", 0.525, 0.8016, 0.726], ["Y", 0.6367, 0.6252, 0.6632], ["O", 0.0705, 0.9739, 0.8535], ["O", 0.0266, 0.0117, 0.6321], ["O", 0.3476, 0.6717, 0.9633], ["O", 0.2508, 0.5725, 0.8695], ["O", 0.9835, 0.9868, 0.9644], ["O", 0.3097, 0.9829, 0.7656], ["O", 0.8379, 0.8583, 0.6804], ["O", 0.4842, 0.0021, 0.8635], ["O", 0.8341, 0.6986, 0.8514], ["O", 0.6878, 0.1456, 0.7655], ["Hf", 0.8556, 0.8285, 0.9371], ["O", 0.6323, 0.3398, 0.8056], ["O", 0.4864, 0.4813, 0.6325], ["O", 0.0435, 0.719, 0.6869], ["O", 0.3654, 0.3018, 0.764], ["O", 0.3452, 0.1399, 0.9099], ["Hf", 0.1994, 0.6711, 0.6645], ["O", 0.842, 0.6854, 0.6336], ["O", 0.4778, 0.361, 0.866], ["O", 0.1614, 0.3286, 0.9638], ["Y", 0.5176, 0.1959, 0.6584], ["O", 0.6941, 0.0141, 0.7089], ["Hf", 0.4385, 0.6531, 0.7944], ["Y", 0.6632, 0.9772, 0.8886], ["O", 0.5407, 0.7281, 0.6854], ["O", 0.6776, 0.7393, 0.8055], ["O", 0.2535, 0.4829, 0.7788], ["O", 0.0209, 0.5182, 0.6339], ["Y", 0.2377, 0.9119, 0.7189], ["O", 0.4796, 0.9956, 0.962], ["Hf", 0.8863, 0.8835, 0.8279], ["Y", 0.9469, 0.3211, 0.6605], ["Hf", 0.8708, 0.1259, 0.7725], ["O", 0.9469, 0.8158, 0.7325], ["O", 0.6777, 0.356, 0.9626], ["Y", 0.1048, 0.4516, 0.7409], ["O", 0.969, 0.0858, 0.8037], ["O", 0.6653, 0.8107, 0.6309], ["O", 0.9015, 0.3949, 0.9132], ["Hf", 0.0216, 0.7907, 0.8785], ["O", 0.8876, 0.6682, 0.9123], ["O", 0.6948, 0.8059, 0.9108], ["O", 0.3234, 0.1427, 0.9652], ["O", 0.5593, 0.6251, 0.7516], ["Hf", 0.0167, 0.1068, 0.8805], ["O", 0.8458, 0.1779, 0.9643], ["O", 0.1464, 0.332, 0.633], ["O", 0.4608, 0.095, 0.7045], ["O", 0.3319, 0.8012, 0.6963], ["Hf", 0.9129, 0.6108, 0.7216], ["O", 0.1214, 0.4951, 0.6909], ["Hf", 0.4972, 0.6913, 0.9342], ["O", 0.3322, 0.6792, 0.6335], ["O", 0.8142, 0.1364, 0.632], ["Hf", 0.4389, 0.1832, 0.7808], ["Hf", 0.6628, 0.1811, 0.7187], ["O", 0.999, 0.4898, 0.9647], ["Y", 0.3654, 0.1227, 0.863], ["O", 0.8248, 0.993, 0.8567], ["Hf", 0.9388, 0.007, 0.7113], ["Hf", 0.316, 0.4346, 0.8709], ["Y", 0.6248, 0.5068, 0.8351], ["Hf", 0.7975, 0.7521, 0.7666], ["O", 0.8655, 0.3946, 0.7307], ["O", 0.1585, 0.2567, 0.8506], ["O", 0.6726, 0.817, 0.9642], ["Y", 0.3369, 0.3158, 0.9364], ["O", 0.4063, 0.3639, 0.6955], ["O", 0.4118, 0.4986, 0.8269], ["O", 1.0, 0.1734, 0.6848], ["O", 0.493, 0.5077, 0.9634], ["O", 0.7304, 0.2505, 0.6798], ["O", 0.0194, 0.1996, 0.7426], ["Hf", 0.5204, 0.4355, 0.7306], ["Hf", 0.9894, 0.2959, 0.9348], ["O", 0.677, 0.3479, 0.6311], ["O", 0.1598, 0.8237, 0.6346], ["Hf", 0.3155, 0.9769, 0.9378], ["O", 0.9622, 0.8231, 0.7938], ["O", 0.4495, 0.8055, 0.9048], ["Y", 0.6455, 0.9486, 0.6606], ["O", 0.9488, 0.3456, 0.7836], ["O", 0.2171, 0.8487, 0.8985], ["O", 0.1268, 0.0133, 0.6919], ["O", 0.1555, 0.2907, 0.9058], ["Hf", 0.3181, 0.781, 0.8661], ["O", 0.1615, 0.8392, 0.9639], ["Hf", 0.7798, 0.3701, 0.7743], ["O", 0.8363, 0.6675, 0.9658], ["O", 0.3728, 0.7553, 0.8218], ["O", 0.8751, 0.1254, 0.9076], ["Hf", 0.8496, 0.5022, 0.9403]]}, "definitions": "The barrier for holes is the channel's valence edge less the insulator's, and that for electrons is the insulator's conduction edge less the channel's. By our own rule, the glass's valence edge passes over one filled level for every 20 anions, which in oxides usually puts it 0.2 to 0.7 eV under the highest, and with nitrogen can put it further. Its conduction edge passes over up to as many empty levels that are spread over fewer than ten atoms.", "run_times": ["r²SCAN and HSE06 on the channel's crystal (8 atoms): 8 s on 16 vCPUs (Intel Xeon).", "melt, quench and vibrations of the glass with PET-MAD, 6 runs (98 atoms): 840 to 2,574 s each on 4 vCPUs (AMD EPYC, Intel Xeon).", "r²SCAN relaxation of the glass in the DFT code, 6 runs (98 atoms): 110 to 1,325 s each on 16 vCPUs (AMD EPYC, Intel Xeon).", "levels of the glass in the DFT code, once with HSE06 and twice with dielectric-dependent PBE0, 6 runs (98 atoms): 412 to 1,794 s each on 16 vCPUs (AMD EPYC, Intel Xeon).", "melt and quench of the insulator on the channel with PET-MAD, 10 runs (278 atoms): 1,078 to 1,983 s each on 16 vCPUs (AMD EPYC).", "r²SCAN relaxation of the stack in the DFT code, 10 runs (374 atoms): 321 to 508 s each on 16 vCPUs (Intel Xeon)."]}